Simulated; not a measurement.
{"formula": "Co3GaGe2", "space_group": "P6/mmm", "property": "surface energy and work function", "of": {"face": "(1 0 -1 0)", "terminations": ["CoGa, with Ge at 1.43 Å beneath it as cut", "Ge, with 2 Co at 0.70 Å beneath it as cut"]}, "method": {"name": "r²SCAN on a slab", "program": "dft", "known_error": "In our r²SCAN tests on four faces of Fe and Ni, work functions were 0.25 to 1.0 eV too low, and Fe's mean surface energy matched measurement; other magnets' are untested."}, "notes": ["The slab was started in the crystal's magnetic order, and no other was tried at the face.", "The surface stress is rough: in our test on one face of a metal, it went from 0.8 to 1.9 N/m with the mesh and the thickness.", "The moments are sizes, for each element's outermost atoms, however deep those lie. Each is within a sphere whose radius is about 0.4 of its atom's shortest bond, so a change in that bond at the face changes the value by that alone.", "The cut breaks 10.4 Co–Co (2.45 to 2.50 Å), 10.4 Co–Ga (2.45 to 2.50 Å) and 10.4 Co–Ge (2.40 Å) bonds per nm², for the two new faces together.", "The slab's two sides differ, so its energy and stress are their means, and any pair of numbers is in the order of the terminations.", "The slab is bare and stoichiometric. A learned potential (PET-OMat) chose its cut and starting positions, from which r²SCAN relaxed it, with its middle held. A reconstruction may have been missed, and no other thickness was tried.", "The remaining notes are on the crystal's structure and ground state.", "r²SCAN puts the magnetic metals Cr, Fe and Co too low in energy beside many of their compounds, so one that has been made can seem unstable, most of all where that element is among its competing phases.", "r²SCAN can give a metal moments that are too large, or that the real one lacks, and can choose the wrong order."], "caution": "Some of these results are doubtful; see the notes after them.", "structure": {"cell": {"a": 4.969, "c": 3.853}, "sites": [["Co", "3f", 0.5, 0, 0], ["Ga", "1a", 0, 0, 0], ["Ge", "2d", "1/3", "2/3", 0.5]], "relaxed_in": "r²SCAN", "starting_structure": "a calculated one, made by putting other elements into a structure from the Materials Project or the Crystallography Open Database and relaxing it with the learned potential PET-OMat", "slab": {"atoms": 36, "thickness_A": 12.8, "surface_cell": {"a": 5.0, "b": 7.71, "gamma": 90.0}}}, "values": {"mean_surface_energy_J_per_m2": 1.73, "work_function_eV": [4.47, 4.34], "mean_tensile_surface_stress_averaged_over_directions_N_per_m": 0.6, "outer_atoms_move_out_from_slab_middle_A": [{"Co": -0.02, "Ga": -0.02}, {"Ge": -0.22}], "moment_within_spheres_of_topmost_atoms_μB": [{"Co": 1.25}, {"Co": {"least": 0.94, "greatest": 1.24}}], "their_moment_within_spheres_in_the_crystal_μB": [{"Co": 0.92}, {"Co": {"least": 0.57, "greatest": 0.92}}]}, "ground_state": {"method": "r²SCAN", "program": "dft", "energy_above_hull_meV_per_atom": 10, "magnetic_order": "antiferromagnetic"}, "notes_on_the_results": {"notes": ["Those differ slightly, which adds to the error of any difference between the runs, and can by itself fail a check.", "Another cut of this face gives 1.76 J/m².", "The remaining notes are on the crystal's structure and ground state.", "In its magnetic order, a distortion strains the crystal by up to 1.2% and shifts atoms by up to 0.02 Å, which is averaged out in the structure that is given."]}, "run_times": {"this_property": ["The learned potential PET-OMat, first guess at the structure, which DFT may not use (12 atoms): 7 s on 4 vCPUs (AMD EPYC).", "The learned potential PET-OMat, screening and relaxations of candidate slabs, 3 runs (at most 96 atoms): from 61 s (1 face) to 2.4 min (11 faces) on 16 vCPUs (AMD EPYC), summing to 4.5 min.", "r²SCAN relaxation in a fixed cell (24 atoms, 64 k-points, spin-polarised, cell with vacuum, 4 steps): 8.6 min on 16 vCPUs (AMD EPYC).", "r²SCAN single point, 10 runs (spin-polarised): from 29 s (12 atoms, 1,296 k-points) to 9.2 min (48 atoms, 55 k-points, cell with vacuum) on 16 vCPUs (AMD EPYC), summing to 37 min.", "r²SCAN relaxation in a fixed cell, 6 runs (spin-polarised, cell with vacuum): from 89 s (24 atoms, 64 k-points, 4 steps) to 8.7 min (48 atoms, 32 k-points, 6 steps) on 16 vCPUs (AMD EPYC), summing to 32 min.", "Together these used 22 vCPU-hours.", "These runs were for 7 cuts of its faces together."]}}